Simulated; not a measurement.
{"formula": "Mg2TeSe", "space_group": "Cm", "property": "self-trapping of a carrier as a small polaron", "of": {"carrier": "electron"}, "method": {"name": "r²SCAN+rVV10 supercell at one k-point, searched from several distortions in PBEsol, with the carrier's self-interaction avoided by taking its energy from an orbital of the distorted, neutral cell and its forces from a run with a twentieth of it", "program": "VASP 6.6.1, with our DFT code for the permittivities", "known_error": "In 34 cases in oxides and halides, of which only three were free holes, it agreed with measurement on whether a carrier traps itself."}, "notes": ["A starting distortion around a single atom was calculated for Mg, and for no other element. A lower state may have been missed, since the starting structures covered three of the four sites of Mg.", "Only a few of the crystal's bonds and sites were distorted, so a trap elsewhere isn't ruled out.", "The values leave out spin–orbit coupling.", "The remaining notes are on the crystal's structure and ground state.", "The gap in r²SCAN+rVV10 is typically 20 to 30% too narrow, by our tests.", "With spin–orbit coupling a gap in r²SCAN+rVV10 is usually too narrow, so it needn't be nearer the real one than the gap without."], "caution": "Some of these results are doubtful; see the notes after them.", "values": {"trapping_energy_eV": 0.0}, "structure": {"cell": {"a": 14.476, "b": 4.377, "c": 7.567, "beta": 100.3}, "sites": [["Mg", "2a", 0, 0, 0], ["Mg", "2a", 0.2345, 0, 0.7426], ["Mg", "2a", 0.4795, 0, 0.4596], ["Mg", "2a", 0.7451, 0, 0.2121], ["Te", "2a", 0.4294, 0, 0.7971], ["Te", "2a", 0.6741, 0, 0.5307], ["Se", "2a", 0.1814, 0, 0.0488], ["Se", "2a", 0.9257, 0, 0.2862]], "relaxed_in": "r²SCAN+rVV10", "starting_structure": "a calculated one from the Alexandria database"}, "ground_state": {"method": "r²SCAN+rVV10", "program": "our DFT code", "energy_above_hull_meV_per_atom": 26, "magnetic_order": "none"}, "notes_on_the_results": {"notes": ["The supercell has 48 atoms, and its images lie 11.5 Å apart. In that cell, at one mean-value k-point, away from Γ, VASP relaxed four starting distortions with PBEsol, in which none bound the electron, and then the likeliest of them with r²SCAN+rVV10. In r²SCAN+rVV10, at that k-point, the undistorted cell's lowest empty orbital is 40% on Se, 30% on Te and 30% on Mg, counting only what lies within spheres about the atoms, which would miss much of it if it is s-like.", "No self-trapped electron was found. From the likeliest starting structure it spread too far to count as localised in both functionals, even when the forces that it exerts on the atoms were artificially increased. So the trapping energy is given as 0. A large polaron, wider than the cell, isn't ruled out.", "Another form of this crystal is 3 meV per atom lower, so this one may be unstable to a distortion that this supercell can't hold."]}, "run_times": {"this_property": ["Our DFT code, r²SCAN single point, 2 runs (8 atoms): 9 s (48 k-points) and 21 s (160 k-points) on 4 vCPUs (AMD EPYC).", "Our DFT code, r²SCAN single point with band energies, 3 runs (8 atoms, 48 k-points): from 12 s (bands at 16 k-points) to 26 s (bands at 97 k-points) on 4 vCPUs (AMD EPYC), summing to 50 s.", "Our DFT code, r²SCAN DFPT Γ-point phonons, permittivity and Born charges with their ground state (8 atoms, 72 k-points, further k-points of its own for the field's response): 55 s on 16 vCPUs (Intel Xeon)."]}}